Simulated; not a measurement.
{"formula": "GeTe", "space_group": "R3m", "property": "band gap under pressure", "method": {"name": "r²SCAN+rVV10, from cells of slightly less and more volume with the shape and atoms relaxed, at 0 K", "program": "dft", "known_error": "In our tests of r²SCAN on nine mostly stiff crystals without moments, the gap's dE/d ln V was on average 1.0 eV from the measured one and its dE/dP 7 meV per GPa, though a soft crystal's error per GPa can be many times that."}, "notes": ["The slopes leave out spin–orbit coupling, which can change them.", "The remaining notes are on the crystal's structure and ground state.", "A real form can lie above another if it is made at high pressure or temperature. DFT can also misrank two forms, as r²SCAN puts rutile above anatase, and hcp Co above bcc.", "Without spin–orbit coupling, a narrow gap in r²SCAN+rVV10 of a compound of Sb, Te, Hg or Tl can be too wide as well as too narrow."], "caution": "Some of these results are doubtful; see the notes after them.", "structure": {"cell": {"a": 4.172, "c": 10.811}, "sites": [["Ge", "3a", 0, 0, 0], ["Te", "3a", 0, 0, 0.4677]], "relaxed_in": "r²SCAN+rVV10", "starting_structure": "a calculated one from the Materials Project"}, "values": {"gap_slope_with_pressure_meV_per_GPa": -72.9, "gap_slope_with_log_volume_eV": 2.59, "least_direct_gap_slope_with_log_volume_eV": 4.23, "hydrostatic_bulk_modulus_GPa": 35.6}, "measured": ["The measured bulk modulus is 38.7 GPa, at room temperature, from the speeds of sound, on a polycrystal (Parashchuk et al., Chemical Engineering Journal, 2024).", "Crystals usually soften as they warm, so a modulus that is measured at room temperature tends to lie below the true one at 0 K.", "Measured: bulk modulus 49.9 GPa.", "Measured: bulk modulus 36.7 GPa (resonant ultrasound spectroscopy at room temperature)."], "ground_state": {"method": "r²SCAN+rVV10", "program": "dft", "energy_above_hull_meV_per_atom": 24, "band_gap_eV": 0.51, "band_gap_with_spin_orbit_eV": 0.43, "magnetic_order": "none"}, "notes_on_the_results": {"notes": ["With 2% less and more volume (steps of 0.02 in ln V), and the shape and atoms relaxed, the pressure changes by +0.76 and −0.66 GPa, which is a bulk modulus of 35.6 GPa. Each 1% of volume changes a by 0.17% and c by 0.66%.", "The r²SCAN+rVV10 gap changes by −55 meV when squeezed and by +49 meV when stretched, so dE/d ln V is 2.59 eV and dE/dP is −72.9 meV per GPa.", "The least direct gap changes by −89 meV when squeezed and by +80 meV when stretched, so its dE/d ln V is 4.23 eV and its dE/dP is −119.0 meV per GPa.", "Its elastic constants give a hydrostatic bulk modulus of 33.7 GPa instead, so the modulus and any slopes are rough.", "The remaining notes are on the crystal's structure and ground state.", "The crystal lies 24 meV per atom above another structure of this formula, one from Alexandria in space group R-3m, whose strongest bonds, judged by their lengths, form layers."]}, "run_times": {"this_property": ["r²SCAN+rVV10 relaxation in a fixed cell, 5 runs (2 atoms, 9×9×9 k-mesh): from 6 s (1 step) to 18 s (3 steps) on 4 vCPUs (AMD EPYC), summing to 51 s.", "r²SCAN+rVV10 single point with band energies, 3 runs (2 atoms, 432 k-points, bands at 63 k-points): 6 s each on 4 vCPUs (AMD EPYC), summing to 18 s.", "Together these used 4.6 vCPU-minutes."]}}